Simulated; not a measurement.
{"formula": "Fe(IO3)3", "space_group": "P6_3", "property": "altermagnetism and spin splitting", "method": {"name": "r²SCAN", "program": "dft", "known_error": "Its classing of a given order agreed with a second analysis for all 137 antiferromagnets in our tests, and r²SCAN overstated the largest splitting by 40% in the one metal that we set against photoemission (Yang et al., arXiv:2405.12575)."}, "notes": ["A mean splitting is over a k-mesh with points where symmetry allows no splitting, which in our tests made it typically 5% too low, and can hide most of a small one.", "The remaining notes are on the crystal's structure and ground state.", "r²SCAN can choose the wrong magnetic order, or give one to a crystal that really has none."], "caution": "The crystal's structure or ground state is in some doubt; see the notes after the results.", "structure": {"cell": {"a": 9.277, "c": 5.251}, "sites": [["Fe", "2b", "1/3", "2/3", 0], ["I", "6c", 0.0216, 0.3363, 0.3621], ["O", "6c", 0.0503, 0.2229, 0.1112], ["O", "6c", 0.1273, 0.5466, 0.2169], ["O", "6c", 0.1885, 0.7115, 0.7705]], "relaxed_in": "r²SCAN", "starting_structure": "a calculated one from the Materials Project"}, "values": {"is_altermagnet": true, "largest_spin_moment_within_a_sphere_μB": 3.93, "wave_type": "g", "mean_splitting_in_the_top_1_eV_of_filled_states_eV": 0.021, "mean_splitting_in_the_bottom_1_eV_of_empty_states_eV": 0.006, "largest_splitting_in_those_filled_states_eV": 0.21, "is_clearly_below_other_sorts_of_order": true, "best_other_order_less_best_altermagnet_meV_per_magnetic_atom": 2.8}, "measured": ["Measured: ordered moment 4.08 μB (for Fe, 1.6 K, neutron powder diffraction)."], "ground_state": {"method": "r²SCAN", "program": "dft", "energy_above_hull_meV_per_atom": 0, "magnetic_order": "antiferromagnetic"}, "notes_on_the_results": {"notes": ["In the calculated order, spins are parallel out to 5.25 Å, and opposed in all of the Fe–Fe pairs at 5.96 Å. The real crystal's pattern can be another.", "It is an altermagnet, of g-wave type. No translation or inversion takes one spin's atoms to the other's, but a sixfold screw rotation does. So the two spins' bands are split, with a sign that changes across four surfaces through Γ. Of the orders that were searched, the best that isn't an altermagnet lies 2.8 meV per Fe higher. That compares the best order of each sort on the structure and k-points of the search's rougher runs, and so leaves out what each gains by relaxing. An order that alternates from cell to cell is no altermagnet. For each of the 3 distinct ways to double the cell, the one that is most like this order was also run, with no atom moved from this order's own relaxed structure. The lowest of those, which alternates across the (100) planes, lies 2.8 meV per Fe higher. The energy that is given for the best other order counts the lowest of the doubled cells too.", "The splittings leave out spin–orbit coupling, and are between each band and the same band of the other spin at its k-point. The largest splitting found in the top 1 eV of the filled states is 0.21 eV, between −0.21 and 0.00 eV from the valence top, at a point near k = (0.32, 0.34, 0.23). Bands are paired in order of energy, which understates a splitting where they cross. Here k is in the reciprocal axes of the conventional cell.", "The remaining notes are on the crystal's structure and ground state.", "Without a U, the gap in r²SCAN of a compound with moments on an open d shell can be several times too narrow."]}, "run_times": {"this_property": ["r²SCAN single point, 4 runs (spin-polarised): from 28 s (26 atoms, 96 k-points) to 73 s (52 atoms, 48 k-points) on 16 vCPUs (AMD EPYC), summing to 3.4 min."]}}